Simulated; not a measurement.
{"formula": "Rb2CuTaSe4", "space_group": "Fddd", "property": "point defect", "of": {"defect": "Ta vacancy"}, "method": {"name": "r²SCAN+rVV10 supercell at one k-point, searched from several starting structures in PBEsol, corrected for its size, and set against HSE06's band edges", "program": "VASP 6.6.1, with our DFT code for the band edges and the permittivity, and pydefect 0.10.1 for the correction"}, "notes": ["Charges from +3 to −5 were calculated, in a supercell of 48 atoms whose images lie 11.0 Å apart. There, at one mean-value k-point, away from Γ, VASP relaxed 56 defect structures with PBEsol, and then, with r²SCAN+rVV10, the best at each charge that the defect held. A relaxation stops, often at its first step in the second functional, once it is predicted to gain under 4 meV more in the first or 8 meV in the second, and that gain is counted. One that runs out of steps may have up to 50 meV left. The size correction (after Kumagai and Oba) uses a static permittivity of 6.3 to 7.5 by axis.", "The remaining notes are on the crystal's structure and ground state.", "r²SCAN+rVV10 puts Cu's and Ag's filled d levels too high, so such a compound's gap is typically 0.6 to 1.1 eV too narrow, and can close."], "caution": "Some of these results are doubtful; see the notes after them.", "values": {"host_band_gap_eV": 2.91, "stable_charges": [1, 0, -1, -2, -3], "further_charges_may_be_stable": true, "transition_levels": [{"charges": "+1/0", "above_valence_band_eV": 1.04, "below_conduction_band_eV": 1.87}, {"charges": "0/-1", "above_valence_band_eV": 1.61, "below_conduction_band_eV": 1.29}, {"charges": "-1/-2", "above_valence_band_eV": 2.67, "below_conduction_band_eV": 0.23}, {"charges": "-2/-3", "above_valence_band_eV": 2.82, "below_conduction_band_eV": 0.09}], "formation_energy_with_fermi_level_at_valence_band_top_eV": {"+3": 1.42, "+2": 0.73, "+1": 0.58, "0": 1.62, "-1": 3.23, "-2": 5.91, "-3": 8.73}, "formation_energy_with_fermi_level_in_mid_gap_eV": 1.62, "growth_for_these_energies": {"favours_the_defect": "most", "chemical_potentials_from_elements_at_0_K_eV": {"Ta": -3.62}, "in_equilibrium_with": ["solid Rb₂Se₅ from the Materials Project", "solid Rb₂Se₃ from the Materials Project", "solid RbCu₂Se₂ (structure by analogy)"]}, "opposite_growth": {"chemical_potentials_from_elements_at_0_K_eV": {"Ta": -0.85}, "in_equilibrium_with": ["elemental Cu", "solid Rb₃TaSe₄ (structure by analogy)", "solid RbTa₂Se₄ from our own calculations"], "adds_to_formation_energy_eV": 2.77}, "unpaired_electrons": {"+1": 0, "0": 1, "-1": 0, "-2": 1, "-3": 0}, "capture_of_a_carrier": {"charge_before": -1, "captures": "hole", "zero_phonon_line_eV": 1.61, "relaxation_energy_eV": 0.27, "mean_phonon_energy_meV": 19, "huang_rhys_factor": 14.2, "classical_barrier_to_nonradiative_capture_eV": 1.65, "emission_peak_if_radiative_eV": 1.34, "emission_width_at_300_K_eV": 0.29}}, "structure": {"origin_choice": 2, "cell": {"a": 5.737, "b": 13.816, "c": 24.436}, "sites": [["Rb", "16g", 0.125, 0.125, 0.4457], ["Cu", "8a", 0.125, 0.125, 0.125], ["Ta", "8b", 0.125, 0.125, 0.625], ["Se", "32h", 0.1198, 0.2747, 0.9314]], "relaxed_in": "r²SCAN+rVV10", "starting_structure": "a measured one from the Crystallography Open Database"}, "ground_state": {"method": "r²SCAN+rVV10", "program": "our DFT code", "energy_above_hull_meV_per_atom": 0, "magnetic_order": "none"}, "notes_on_the_results": {"notes": ["Aligned by the mean electrostatic potential, HSE06's valence-band top lies 0.42 eV below r²SCAN+rVV10's, and its conduction-band bottom 0.24 eV above r²SCAN+rVV10's, whose gap is 2.24 eV with the supercell's settings. These values leave out spin–orbit coupling, which narrows the ground state's gap by 0.04 eV. Unless it is said below, a deep level stays put while those edges move, so its depth changes by that edge's shift.", "At a charge of −3, its 4 nearest Se (at first 2.41 Å away) move by up to 0.6 Å outwards and 0.6 Å inwards, and its 2 nearest Cu (at first 2.87 Å away) move about 0.05 Å inwards, and two Se have formed a bond of 2.45 Å. At a charge of −2, with one unpaired electron and 75% of the atoms' spin on two Se and two Cu, its 4 nearest Se (at first 2.41 Å away) move by up to 0.5 Å outwards and 0.7 Å inwards, and its 2 nearest Cu (at first 2.87 Å away) move about 0.05 Å inwards, and two Se have formed a bond of 2.43 Å. At a charge of −1, its 4 nearest Se (at first 2.41 Å away) move about 0.35 Å inwards, and its 2 nearest Cu (at first 2.87 Å away) move about 0.3 Å inwards, and 4 atoms have between them formed 2 Se–Se bonds of 2.45 Å. At a charge of 0, with one unpaired electron and 82% of the atoms' spin on one Cu and four Se, its 4 nearest Se (at first 2.41 Å away) move about 0.4 Å inwards, and its 2 nearest Cu (at first 2.87 Å away) move about 0.3 Å inwards, and 4 atoms have between them formed 2 Se–Se bonds of 2.39 Å. At a charge of +1, one Se atom nearby moves 2.2 Å, and then has 2 Se at 2.31 to 2.42 Å, while one other Se atom moves 1.3 Å towards the site, and 4 atoms have between them formed 3 Se–Se bonds of 2.31 to 2.42 Å.", "At a charge of −1 the defect can capture a hole from the valence-band top, which frees 1.61 eV. The atoms then move, by 3.4 amu^½ Å in mass-weighted distance, and give 0.27 eV to phonons, so the emission peaks at 1.34 eV. Of that relaxation, 0.14 eV is the correction for the cell's size, mostly for the ions' polarisation beyond it. The motion and its forces are only those within the cell. By the forces that set off that motion, the phonons' mean energy is 19 meV, and so the Huang–Rhys factor is 14. That makes the band 0.17 eV wide at half its height in the cold, and 0.29 eV at 300 K. The two states' parabolas cross 1.7 eV up, which is the classical barrier to capture without light. Any error in HSE06's gap passes into these energies. Stiff modes rule the phonons' mean energy, so the Huang–Rhys factor is a lower bound. In our tests in GaN, this method's emission peaks were 0.15 to 0.9 eV too low.", "At a charge of −3 or above, the vacancy's holes can bond the anions around it in many ways. So further starting structures brought those anions together, or moved one towards the empty site. The most promising new structures, if any, were also relaxed in r²SCAN+rVV10, and count where it finds them clearly lower. A still lower one isn't ruled out. That near the conduction-band bottom, and at so high a charge, (−1/−2) and (−2/−3) may not lie in the gap at all, given the error of the correction for the cell's size.", "With the Fermi level at the conduction-band bottom, Cu on Ta's site and a distant vacancy of Cu together cost 1.9 eV less, so there this vacancy may turn into such a pair.", "With the Fermi level at the valence-band top, the formation energy is 12.64 eV at a charge of −4 and 16.57 eV at −5. By these runs those charges are never stable, and in a larger cell the defect may not keep them.", "The size correction reaches 2.6 eV, so the energy at a charge of +3 and −3 is less sure. The level (−1/−2) lies inside r²SCAN's own conduction band, and would leave the gap if it moved with that edge to HSE06's. The level (−2/−3) lies inside r²SCAN's own conduction band, and would leave the gap if it moved with that edge to HSE06's. The charge −2 is stable by only 0.07 eV, which is within this method's error, so it may not be stable at all. Only the nearest neighbours are listed, so longer bonds may be left out. HSE06 often makes so wide a gap too narrow, by a few tenths of an eV or, in the widest, by over 2 eV, so levels may lie further from one edge or both than is given, and one just inside the true gap may be missed. The edges' error also passes into the formation energies of charged states, and of those with a shallow or localised carrier."], "on_the_method": {"known_error": "This sort of defect wasn't checked systematically, but donors' levels deeper than 0.1 eV were 0.4 eV from measured ones on average, and anion vacancies' 0.6 eV; formation energies were 0.5 eV off for Schottky and Frenkel pairs, nearly all in halides, and a like calculation of neutral oxygen vacancies was 0.8 eV off."}}, "run_times": {"this_property": ["Our DFT code, r²SCAN single point, 2 runs (16 atoms): 17 s (20 k-points) and 29 s (80 k-points) on 4 vCPUs (AMD EPYC).", "Our DFT code, r²SCAN single point with band energies, 2 runs (16 atoms, 20 k-points): 12 s (bands at 27 k-points) and 17 s (bands at 64 k-points) on 16 vCPUs (AMD EPYC).", "Our DFT code, HSE06 single point with band energies (16 atoms, 24 k-points, bands at 4 k-points): 3.4 min on 16 vCPUs (Intel Xeon).", "Our DFT code, r²SCAN single point with band energies (16 atoms, 75 k-points, bands at 4 k-points): 32 s on 4 vCPUs (Intel Xeon).", "Our DFT code, r²SCAN DFPT Γ-point phonons, permittivity and Born charges with their ground state (16 atoms, 40 k-points, further k-points of its own for the field's response): 76 s on 16 vCPUs (Intel Xeon).", "pydefect, finite-size charge corrections, 74 runs: 2 to 5 s each on 4 vCPUs, summing to 3.3 min.", "Its runs, timed or not, include those on the perfect crystal, and any on an element, but not those behind its hull of competing phases."]}}